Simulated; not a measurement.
{"formula": "SrCaSiO4", "space_group": "P2_1/m", "property": "surface energy and band edges", "of": {"face": "(1 0 -1)", "termination": "Ca, with O at 0.33 Å beneath it as cut"}, "method": {"name": "r²SCAN on a slab, with HSE06 for the band edges that are marked so", "program": "dft", "known_error": "In our tests on ten faces, ionisation energies were on average 0.4 eV off in HSE06 and 0.8 in r²SCAN, and up to 1.1 and 1.7 too low (MgO), and seven faces' affinities 0.3 and 0.4 eV off on average, and up to 0.9 and 1.2; the surface energy is untested."}, "notes": ["The cut breaks 9.9 Ca–O (2.55 Å) and 5.0 Sr–O (2.50 Å) bonds per nm², for the two new faces together.", "The slab is bare and stoichiometric. A learned potential (PET-OMat) chose its cut and starting positions, from which r²SCAN relaxed it, with its middle held. A reconstruction may have been missed.", "The remaining notes are on the crystal's structure and ground state.", "The gap in r²SCAN is typically 20 to 30% too narrow, by our tests."], "values": {"surface_energy_J_per_m2": 0.61, "ionisation_energy_eV": 4.43, "electron_affinity_eV": -0.92, "ionisation_energy_hse06_eV": 5.15, "electron_affinity_hse06_eV": -1.19, "tensile_surface_stress_averaged_over_directions_N_per_m": 0.8, "outer_atoms_move_out_from_slab_middle_A": {"Ca": -0.14}}, "structure": {"cell": {"a": 5.452, "b": 5.612, "c": 6.728, "beta": 108.6}, "sites": [["Sr", "2e", 0.2064, 0.25, 0.4281], ["Ca", "2e", 0.3057, 0.25, 0.9668], ["Si", "2e", 0.746, 0.25, 0.8111], ["O", "2e", 0.9177, 0.25, 0.0575], ["O", "2e", 0.9356, 0.25, 0.6655], ["O", "4f", 0.4523, 0.522, 0.2397]], "relaxed_in": "r²SCAN", "starting_structure": "a calculated one from the Alexandria database", "slab": {"atoms": 70, "thickness_A": 24.2, "surface_cell": {"a": 5.61, "b": 7.18, "gamma": 90.0}}}, "ground_state": {"method": "r²SCAN", "program": "dft", "energy_above_hull_meV_per_atom": 48, "magnetic_order": "none"}, "notes_on_the_results": {"notes": ["The slab's lowest empty level lies 1.3 eV below the crystal's conduction band. It isn't counted as a state of the face, since it is bound by under 0.7 eV, if at all, and so probably spreads into the vacuum.", "The remaining notes are on the crystal's structure and ground state.", "Another structure of this formula, one from the Materials Project in space group Pna2_1, lies 44 meV per atom below the crystal."]}, "run_times": {"this_property": ["The learned potential PET-OMat, first guess at the structure, which DFT may not use (14 atoms): 11 s on 4 vCPUs (AMD EPYC).", "The learned potential PET-OMat, screening and relaxations of candidate slabs, 3 runs (at most 128 atoms): from 61 s (1 face) to 12 min (14 faces) on 16 vCPUs, summing to 15 min.", "r²SCAN relaxation in a fixed cell, 6 runs (9 k-points, cell with vacuum): from 7 s (28 atoms, 6 steps) to 23 s (70 atoms, 4 steps) on 16 vCPUs (AMD EPYC), summing to 79 s.", "r²SCAN single point, 5 runs (cell with vacuum): from 9 s (28 atoms, 12 k-points) to 24 s (70 atoms, 12 k-points) on 16 vCPUs (AMD EPYC), summing to 69 s.", "r²SCAN single point, 7 runs: from 11 s (14 atoms, 60 k-points) to 50 s (28 atoms, 16 k-points, cell with vacuum) on 4 vCPUs (Intel Xeon), summing to 2.8 min.", "r²SCAN single point with band energies, 3 runs (cell with vacuum): from 26 s (42 atoms, 12 k-points, bands at 29 k-points) to 48 s (70 atoms, 12 k-points, bands at 22 k-points) on 16 vCPUs (AMD EPYC), summing to 1.7 min.", "r²SCAN single point with band energies, 2 runs (14 atoms, bands at 1 k-point): 9 s (24 k-points) and 10 s (36 k-points) on 4 vCPUs (Intel Xeon).", "HSE06 single point, 4 runs: from 8 s (14 atoms, 24 k-points) to 32 s (42 atoms, 6 k-points, cell with vacuum) on 16 vCPUs (AMD EPYC), summing to 91 s.", "Together these used 5.6 vCPU-hours.", "These runs were for 3 cuts of its faces together."]}}